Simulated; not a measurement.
{"formula": "Y3SbSe6", "space_group": "Cmc2_1", "property": "Bader charges", "method": {"name": "r²SCAN+rVV10, with Bader's analysis of the density", "program": "our DFT code", "known_error": "In our tests on over 100 crystals, our DFT code's and VASP's mean charges of an element differed by 0.01 e in the median, and by about 0.3 e at most, in perchlorates, where our DFT code's match a calculation with all the electrons."}, "notes": ["Sites are numbered by element in the order of the structure's list, and are given only where an element's atoms differ by 0.05 e or more.", "A Bader charge is not an oxidation state: in a salt it's usually smaller, and in an alloy it also counts how the atoms share the space.", "Our own script averages the atoms' charges, and gives any maximum of the density on a bond between two like atoms of a non-metal or metalloid to those atoms.", "The values leave out spin–orbit coupling.", "The remaining notes are on the crystal's structure and ground state.", "Without spin–orbit coupling, a narrow gap in r²SCAN+rVV10 of a compound of Sb, Te, Hg or Tl can be too wide as well as too narrow."], "structure": {"cell": {"a": 11.007, "b": 13.876, "c": 7.023}, "sites": [["Y", "4a", 0, 0.0931, 0], ["Y", "8b", 0.1834, 0.3999, 0.1039], ["Sb", "4a", 0, 0.3205, 0.6194], ["Se", "4a", 0, 0.2662, 0.2422], ["Se", "4a", 0, 0.4914, 0.8708], ["Se", "8b", 0.1664, 0.0343, 0.2967], ["Se", "8b", 0.1693, 0.2323, 0.8218]], "relaxed_in": "r²SCAN+rVV10", "starting_structure": "a calculated one from the Alexandria database"}, "values": {"mean_charges_e": {"Y": 1.97, "Sb": 1.0, "Se": -1.15}, "charges_of_unlike_sites_e": {"Se1": -1.06, "Se2": -1.18, "Se3": -1.29, "Se4": -1.03}, "mean_basin_volumes_Å3": {"Y": 15.5, "Sb": 25.3, "Se": 32.7}}, "ground_state": {"method": "r²SCAN+rVV10", "program": "our DFT code", "energy_above_hull_meV_per_atom": 71, "magnetic_order": "none"}, "run_times": {"this_property": ["Our DFT code, r²SCAN+rVV10 single point with Bader charges (20 atoms, 90 k-points): 32 s on 16 vCPUs (Intel Xeon)."]}}